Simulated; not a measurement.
{"formula": "Zn4SeS3", "space_group": "P-43m", "property": "a dopant's or impurity's charge states, levels and formation energy", "of": {"defect": "interstitial Li"}, "series": ["Guests between the atoms in Zn4SeS3 (P-43m)", "Li between the atoms in different crystals"], "results": {"r²SCAN": {"method": {"name": "r²SCAN supercell at one k-point, searched from several starting structures in PBEsol, corrected for its size, and set against HSE06's band edges, with the energies of the states that are stable or nearly so from a larger supercell of 96 atoms", "program": "VASP 6.6.1 for the supercells and the alignment of the band edges, and our DFT code for the host's permittivities, gap in HSE06 and competing phases, with our own scripts for the search, the relaxations and the size correction", "known_error": "As it's run here, against 10 measured levels of interstitials (all in Si or Ge), this method was 0.08 eV off on average, or 7% of the gap (18% at worst), where guessing mid-gap is 27% off. Any that it didn't find in the gap (2) count as at its edge. That passed our mark. The tests of the method as it's run here weren't blind: the calculation, and our rules for which values count, were refined after results on those cases had been seen, though nothing was fitted to them. Formation energies were checked only for 8 interstitial 3d metals in Si, and were 0.43 eV (16%) from measured ones on average, and mostly too low.", "formation_energies": "They are VASP's, all lowered by 0.01 eV, which is our DFT code's difference from it on single points at a charge of +1, each with its own elements. That is because VASP's PAW files here are lighter."}, "values": {"host_band_gap_in_HSE06_eV": 3.03, "stable_charges": [1, 0], "transition_levels": [{"charges": "+1/0", "rests_on": "a hydrogen-like model with r²SCAN's band mass", "above_valence_band_eV": 3.0, "below_conduction_band_eV": 0.03, "kind": "shallow donor"}], "formation_energy_with_fermi_level_at_valence_band_top_eV": {"+1": -1.08, "0": 1.92, "-1": 5.44}, "formation_energy_with_fermi_level_in_mid_gap_eV": 0.43, "growth_for_these_energies": {"favours_the_defect": "most", "chemical_potentials_from_elements_at_0_K_eV": {"Li": -1.29}, "in_equilibrium_with": ["the phases into which the crystal would decompose, in its place", "elemental Zn", "solid ZnSe from the Materials Project", "solid Li₂Se from the Materials Project"]}}, "bader_charges": {"method": "Bader's partition of r²SCAN's density in our DFT code, on VASP's structures and spins, in units of e. They are usually much smaller than formal charges.", "by_the_cell's_charge": {"+1": {"guest": 0.87, "nearest_neighbours": [{"element": "Zn", "count": 6, "mean_charge": 0.92, "in_the_perfect_crystal": 0.93}, {"element": "Se", "count": 1, "mean_charge": -0.93, "in_the_perfect_crystal": -0.84}, {"element": "S", "count": 3, "mean_charge": -1.05, "in_the_perfect_crystal": -0.97}]}}}, "second_code": {"method": "Our DFT code repeated the stable states in r²SCAN as single points on VASP's structures and spins, with its own PAW files and its own energies of the elements. It then searched each for a lower electronic state, with the spin free and the atoms held. The structures, the band edges, any change in a larger supercell and any hydrogen-like estimate are taken from the first calculation, so those aren't checked.", "formation_energy_from_the_elements_in_mid_gap": {"VASP_eV": -0.85, "dft_eV": -0.86, "difference_as_percent": -1.1}, "search_by_charge": {"+1": "It found no state more than 0.05 eV lower."}}}, "HSE06": {"method": {"name": "HSE06 supercell at one k-point, with the atoms relaxed from where r²SCAN left them after a search in PBEsol, and corrected for its size, with r²SCAN's changes of energy in a larger supercell of 96 atoms", "program": "Our DFT code, after the semilocal runs in VASP 6.6.1, with our own scripts for the search, the relaxations and the size correction", "known_error": "As it's run here, against 9 measured levels of interstitials (all in Si or Ge), this method was 0.13 eV off on average, or 12% of the gap (28% at worst), where guessing mid-gap is 26% off. Any that it didn't find in the gap (2) count as at its edge. That missed our pass mark, since it lacked over a fifth of the levels. It gave no value for 1 more. The tests of the method as it's run here weren't blind: the calculation, and our rules for which values count, were refined after results on those cases had been seen, though nothing was fitted to them."}, "values": {"host_band_gap_eV": 3.03, "stable_charges": [1, 0], "transition_levels": [{"charges": "+1/0", "rests_on": "a hydrogen-like model with r²SCAN's band mass", "above_valence_band_eV": 3.0, "below_conduction_band_eV": 0.03, "kind": "shallow donor"}]}}, "DD-RSH-CAM": {"method": {"name": "DD-RSH-CAM supercell at one k-point, with the atoms relaxed from where r²SCAN left them after a search in PBEsol, and corrected for its size, with r²SCAN's changes of energy in a larger supercell of 96 atoms", "program": "Our DFT code, after the semilocal runs in VASP 6.6.1, with our own scripts for the search, the relaxations and the size correction", "known_error": "As it's run here, against 9 measured levels of interstitials (all in Si or Ge), this method was 0.23 eV off on average, or 20% of the gap (54% at worst), and mostly too high, where guessing mid-gap is 26% off. Any that it didn't find in the gap (2) count as at its edge. That missed our pass mark, since it lacked over a fifth of the levels. It gave no value for 1 more. The tests of the method as it's run here weren't blind: the calculation, and our rules for which values count, were refined after results on those cases had been seen, though nothing was fitted to them."}, "values": {"host_band_gap_eV": 3.71, "stable_charges": [1, 0], "transition_levels": [{"charges": "+1/0", "rests_on": "a hydrogen-like model with r²SCAN's band mass", "above_valence_band_eV": 3.67, "below_conduction_band_eV": 0.03, "kind": "shallow donor"}]}}}, "agreement": "The functionals r²SCAN, HSE06 and DD-RSH-CAM agree that this defect can turn positive (a donor level), and that it is stable at a charge of +1 and 0. A level counts here however deep it is, and needn't dope the crystal. The one level that can be compared is (+1/0): r²SCAN, HSE06 and DD-RSH-CAM make it shallow by the same hydrogen-like model, and differ by under 1% of the gap. These results aren't independent: the hybrids start from r²SCAN's structures and spins, or from each other's, and try no other charge, and r²SCAN takes HSE06's band edges.", "formation_energy_from_the_elements_in_mid_gap": {"about": "The guest comes from its element at 0 K, and any atom that it replaces returns to its own, so no compound limits their chemical potentials. The Fermi level is in the middle of HSE06's gap, and each method has its own lowest charge there. The elements have r²SCAN's structures and magnetic orders in each method, but for weak moments and moves worth under 0.05 eV, and any change that r²SCAN found in a larger supercell is added in each. Unless it's noted otherwise, the r²SCAN and rev-vdW-DF2 values are VASP's, shifted by our DFT code's difference from it on single points in r²SCAN. The HSE06 value comes from the same code and supercells as its levels, with no dispersion forces. The rev-vdW-DF2 value comes from single points in VASP on r²SCAN's structures and spins, at each charge within 0.5 eV of the lowest in r²SCAN. HSE06's and rev-vdW-DF2's formation energies haven't been checked against measurements.", "r²SCAN": {"program": "VASP, shifted towards our DFT code", "charge": 1, "energy_eV": -0.86}, "HSE06": {"program": "our DFT code", "charge": 1, "energy_eV": -0.82, "by_charge_with_fermi_level_at_valence_band_top_eV": {"+1": -2.34}}, "rev-vdW-DF2": {"program": "VASP, shifted towards our DFT code", "charge": 1, "energy_eV": -0.79}, "agreement": {"on_the_sign": "they agree", "spread_eV": 0.07, "spread_as_percent_of_the_mean_size": 9}}, "explaining_quantities": {"about": "These are for the first supercell, and the charges that came out stable, except those whose energy is only an estimate. Each functional relaxes from the last one's structure, and stops once it's predicted to gain under 8 meV more (16 in r²SCAN, after its first step), so distances may be a few hundredths of an Å off its own minimum, or still the last one's. One k-point can split bonds that should be equal, by as much as 6% for a soft centre in a narrow gap, and so a splitting of that size doesn't show a real distortion. A guest's move off its site may be false too. Orbitals are Kohn–Sham ones at the supercell's one k-point, which misses the band edges, and count from that functional's own valence-band top with no correction for the cell's charge, so they aren't transition levels. The nearest atoms needn't all be bonded.", "host_band_edges_on_r²SCAN's_structure_with_the_mean_potentials_aligned": {"r²SCAN": {"valence_band_top_eV": 0.0, "conduction_band_bottom_eV": 2.4}, "HSE06": {"valence_band_top_eV": -0.42, "conduction_band_bottom_eV": 2.62}}, "host_static_permittivity_in_r²SCAN_principal_values": [8.8, 8.8, 8.8], "r²SCAN": {"moments_and_shares": "within VASP's atomic spheres", "by_charge": {"+1": {"no_atom_moved_in_this_functional": true, "nearest_atoms_Å": {"S": [2.36, 2.36, 2.36], "Se": [2.42], "Zn": [2.79, 2.79, 2.8, 2.84, 2.84, 2.85]}, "largest_move_of_a_host_atom_Å": 0.11, "the_cell's_moment_μB": 0, "highest_filled_orbital": {"eV": -0.55, "percent_on_the_guest": 0}, "lowest_empty_orbital": {"eV": 3.6, "percent_on_the_guest": 1}}}}, "HSE06": {"moments_and_shares": "Hirshfeld's and Voronoi's, in our DFT code", "by_charge": {"+1": {"nearest_atoms_Å": {"S": [2.34, 2.34, 2.34], "Se": [2.4], "Zn": [2.8, 2.8, 2.8, 2.85, 2.85, 2.86]}, "largest_move_of_a_host_atom_Å": 0.12, "the_cell's_moment_μB": 0, "highest_filled_orbital": {"eV": -0.57, "percent_on_the_guest": 0}, "lowest_empty_orbital": {"eV": 4.29, "percent_on_the_guest": 3}}}}, "DD-RSH-CAM": {"moments_and_shares": "Hirshfeld's and Voronoi's, in our DFT code", "by_charge": {"+1": {"nearest_atoms_Å": {"S": [2.33, 2.33, 2.33], "Se": [2.39], "Zn": [2.8, 2.8, 2.81, 2.85, 2.86, 2.86]}, "largest_move_of_a_host_atom_Å": 0.12, "the_cell's_moment_μB": 0, "highest_filled_orbital": {"eV": -0.55, "percent_on_the_guest": 0}, "lowest_empty_orbital": {"eV": 4.93, "percent_on_the_guest": 3}}}}}, "structure": {"host": {"relaxed_in": "r²SCAN", "relaxed_by": "our DFT code", "cell": {"a": 5.459}, "sites": [["Zn", "4e", 0.2564, 0.2564, 0.2564], ["Se", "1a", 0, 0, 0], ["S", "3c", 0, 0.5, 0.5]], "starting_structure": "an ordered model of a disordered alloy, made by putting other elements into a structure from the Materials Project or the Crystallography Open Database and relaxing it with the learned potential PET-OMat"}, "defect_in_r²SCAN": {"supercell_vectors_Å": [[-5.459, -5.459, 5.459], [-5.459, 5.459, 5.459], [-5.459, 0.0, -10.918]], "the_16_nearest_atoms_from_the_guest_by_charge_Å": {"+1": [["S", 1.36, 1.36, 1.36], ["S", -1.37, -1.36, 1.35], ["S", -1.36, 1.36, -1.37], ["Se", 1.4, -1.4, -1.4], ["Zn", -0.04, 0.03, 2.79], ["Zn", -0.03, 2.79, 0.02], ["Zn", -2.8, 0.04, 0.02], ["Zn", -0.03, -2.84, 0.02], ["Zn", 2.84, 0.03, 0.02], ["Zn", -0.03, 0.02, -2.85], ["S", 1.37, -4.1, 1.36], ["S", 4.11, -1.37, 1.37], ["Se", 1.38, -1.39, 4.1], ["S", -1.37, -4.1, -1.38], ["S", -1.37, 4.11, 1.36], ["S", -1.37, 1.38, 4.11]]}}}, "notes": {"on all the methods": ["Charges from +1 to −1 were calculated, in a supercell of 48 atoms whose images lie 9.5 Å apart. There, at one mean-value k-point, away from Γ, VASP relaxed 67 defect structures with PBEsol, and then, with r²SCAN, the best at each charge that the defect held. A relaxation stops, often at its first step in the second functional, once it is predicted to gain under 4 meV more in the first or 8 meV in the second (16 after its first step), and that gain is counted. One that runs out of steps may have up to 50 meV left. The size correction (after Kumagai and Oba) uses a static permittivity of 8.8. Of the structures in PBEsol, 48 began from random places, at charges of +1 and −1. An earlier best structure at each such charge was also relaxed further in PBEsol, towards a tolerance of 0.2 meV. Where PBEsol left other forms near the best there, the lowest few were relaxed in r²SCAN too. Last, three in PBEsol began from the best structure of a nearby charge. That stage found no clearly lower state that is counted.", "At a charge of −1 at least one starting structure didn't settle, or moved atoms too far out for this cell, and is left out.", "Only its likeliest places and some random ones were calculated, so a lower one may have been missed.", "A guest that takes a host atom's site, and leaves that atom between the others, can count as this defect too, but the search often misses such forms. The values aren't compared with those of the two as separate defects, which may cost less.", "Only the nearest neighbours are listed, so longer bonds may be left out.", "Every value leaves out spin–orbit coupling, which in r²SCAN narrows the host's gap by 0.05 eV (2%).", "The host was relaxed with its symmetry kept. On a coarser k-mesh that both codes took, VASP's gap with the supercell's PAW files differs from our DFT code's in HSE06 by −0.020 eV (−0.7%), and in DD-RSH-CAM by −0.018 eV (−0.5%).", "DD-RSH-CAM's share of exact exchange comes from the electronic permittivity in r²SCAN, and wasn't made self-consistent. Fitted to the screening in the random-phase approximation on r²SCAN's bands, its inverse range is 1.28 Å⁻¹.", "The search can still miss a lower structure. In 91 settled defects of a random sample, twelve further random starting structures at each charge that they held lowered the least energy at some Fermi level by over 0.1 eV in 11, in r²SCAN's first supercell. The median of those falls was 0.4 eV (17% of the gap), and the largest 1.9 eV. Counting unstable charges too, 27 of 424 states fell by over 0.1 eV. This record's search had one more round than was tested there, and how often that still misses a structure wasn't measured.", "To scale any error here, 0.1 eV is 3.3% of this crystal's gap in HSE06. The tests and other runs of ours that the methods' notes cite mostly used earlier builds of the programs."], "on r²SCAN": ["Aligned by the mean electrostatic potential, HSE06's valence-band top lies 0.42 eV below r²SCAN's, and its conduction-band bottom 0.22 eV above r²SCAN's, whose gap is 2.40 eV with the supercell's settings. Unless it is said below, a deep level stays put while those edges move, so its depth changes by that edge's shift.", "With r²SCAN, VASP also relaxed the states that are stable or nearly so in a larger supercell, of 96 atoms whose images lie 13.4 Å apart, and corrected them likewise. That changed their energies by −0.01 eV at +1. The results include those changes, while the structures are the first cell's. Any other charge takes the change of the nearest one that was repeated. Counting from the valence-band top, the first cell alone gave (+1/0) shallow, about 0.034 eV from the conduction-band bottom by a hydrogen-like model.", "The level (+1/0) is shallow: no deeper state of its electron was found by a search that began in PBEsol, and a hydrogen-like model with a calculated band mass of 0.19 free-electron masses binds it by roughly 0.034 eV. No negative state was found to be stable in the gap (though the crossing (+1/−1) lies only 0.23 eV inside the conduction band).", "At a charge of +1, it has 3 S at 2.36 Å, 1 Se at 2.42 Å and 6 Zn at 2.79 to 2.85 Å.", "At a charge of −1 it or the atoms near it can rearrange, but the best such structure that was found misses being stable by 0.49 eV where it comes nearest: it has 1 Se at 2.44 Å, 2 S at 2.44 Å and 4 Zn at 2.69 to 2.82 Å, and one Zn atom has moved 1.4 Å away from it.", "These energies put the crystal 8 meV per atom above its competing phases of other formulas, which is within the functional's error, so it is taken as level with them, which narrows the chemical potentials' range or fixes them. From its element at 0 K, whatever else that would form, it costs 1.29 eV less.", "With the Fermi level less than 1.08 eV above the valence-band top its energy is below zero, so it would form until it had pushed the Fermi level back.", "HSE06 often makes so wide a gap too narrow, by a few tenths of an eV or, in the widest, by over 2 eV, so levels may lie further from one edge or both than is given, and one just inside the true gap may be missed. The edges' error also passes into the formation energies of charged states, and of those with a shallow or localised carrier.", "The chemical potentials rest on energies at 0 K in r²SCAN, by our DFT code, of the elements, the host and any competing phases, each relaxed within its symmetry and searched for lower magnetic states in small cells. Those phases were picked from lists of known and predicted crystals by earlier calculations and learned potentials' estimates, so one may have been missed. Unmeasured cells that seem to be only the host with a little of the guest weren't counted."], "on HSE06": ["Our DFT code then relaxed the perfect cell and four of the defect's structures in HSE06, on the same lattice. The perfect cell's atoms hardly moved. The valence-band top and the gap of 3.03 eV are HSE06's by our DFT code for the crystal's own cell, whose atoms were relaxed likewise, but on a k-mesh and with its symmetry kept. That hardly changed the gap.", "At each structure's end our DFT code searched for a lower electronic state, with the net spin free. The atoms were held in that search, so it can miss a state that is lower only once they have moved. For the states that count it found none more than 0.03 eV lower.", "With r²SCAN, VASP also relaxed the states that are stable or nearly so in a larger supercell, of 96 atoms whose images lie 13.4 Å apart, and corrected them likewise. That changed their energies by −0.01 eV at +1. HSE06 wasn't run in that cell, and its energies at those charges are given the same changes. Any other charge takes the change of the nearest one that was repeated.", "As the Fermi level rises through the gap, the defect's charge goes from +1 to 0. (+1/0) is shallow: no deeper state of its electron was found, and a hydrogen-like model with a calculated band mass of 0.19 free-electron masses binds it by roughly 0.034 eV. No negative state was found to be stable in the gap (though the crossing (+1/−1) lies only 0.35 eV inside the conduction band).", "Counting from the valence-band top, the study from r²SCAN's energies, in the same gap, has (+1/0) shallow, about 0.034 eV from the conduction-band bottom by a hydrogen-like model.", "At a charge of +1, it has 3 S at 2.34 Å, 1 Se at 2.40 Å and 3 Zn at 2.80 Å.", "At a charge of −1 it can rearrange, but the best such structure that was found misses being stable by 0.73 eV where it comes nearest: it has 2 S at 2.42 Å, 2 Se at 2.43 to 3.00 Å and 4 Zn at 2.68 to 2.81 Å, and one Zn atom has moved 1.3 Å away from it.", "The defect's own relaxation in HSE06 gained 0.01 eV at +1, 0.04 eV at 0 and 0.01 eV at −1.", "A shallow level's depth isn't the hybrid's own, since the model takes the mass and permittivity that the study in r²SCAN used. HSE06 often makes so wide a gap too narrow, by a few tenths of an eV or, in the widest, by over 2 eV, so levels may lie further from one edge or both than is given, and one just inside the true gap may be missed."], "on DD-RSH-CAM": ["Our DFT code then relaxed the perfect cell and four of the defect's structures in DD-RSH-CAM, on the same lattice. The perfect cell's atoms hardly moved. The valence-band top and the gap of 3.71 eV are DD-RSH-CAM's by our DFT code for the crystal's own cell, whose atoms were relaxed likewise, but on a k-mesh and with its symmetry kept. That widened the gap by 0.01 eV. DD-RSH-CAM's share of exact exchange falls from 100% at short range to 18% at long range, which is the inverse of the crystal's electronic permittivity, and is half way between at 0.4 Å.", "At each structure's end our DFT code searched for a lower electronic state, with the net spin free. The atoms were held in that search, so it can miss a state that is lower only once they have moved. For the states that count it found none more than 0.03 eV lower.", "With r²SCAN, VASP also relaxed the states that are stable or nearly so in a larger supercell, of 96 atoms whose images lie 13.4 Å apart, and corrected them likewise. That changed their energies by −0.01 eV at +1. DD-RSH-CAM wasn't run in that cell, and its energies at those charges are given the same changes. Any other charge takes the change of the nearest one that was repeated.", "As the Fermi level rises through the gap, the defect's charge goes from +1 to 0. (+1/0) is shallow: no deeper state of its electron was found, and a hydrogen-like model with a calculated band mass of 0.19 free-electron masses binds it by roughly 0.034 eV. No negative state was found to be stable in the gap (though the crossing (+1/−1) lies only 0.17 eV inside the conduction band).", "Counting from the valence-band top, the study from r²SCAN's energies, in HSE06's gap of 3.0 eV, has (+1/0) shallow, about 0.034 eV from the conduction-band bottom by a hydrogen-like model.", "At a charge of +1, it has 3 S at 2.33 Å, 1 Se at 2.39 Å and 3 Zn at 2.81 Å.", "At a charge of −1 it can rearrange, but the best such structure that was found misses being stable by 0.37 eV where it comes nearest: it has 2 S at 2.40 Å, 2 Se at 2.42 to 2.98 Å and 4 Zn at 2.65 to 2.80 Å, and one Zn atom has moved 1.3 Å away from it.", "The defect's own relaxation in DD-RSH-CAM gained 0.01 eV at +1, 0.05 eV at 0 and 0.06 eV at −1.", "A shallow level's depth isn't the hybrid's own, since the model takes the mass and permittivity that the study in r²SCAN used."]}, "run_times": ["HSE06 single point, with a search for lower states, in our DFT code (48 atoms): 111 s on 8 vCPUs (AMD EPYC).", "HSE06 relaxation, with a search for lower states, in our DFT code, 5 runs (48 to 49 atoms): 55 to 631 s each on 8 vCPUs (AMD EPYC, Intel Xeon).", "HSE06 band edges of the host in our DFT code (8 atoms): 5 s on 16 vCPUs (AMD EPYC).", "HSE06 relaxation of the host's own cell in our DFT code (8 atoms): 12 s on 8 vCPUs (AMD EPYC).", "HSE06 band edges of the host in our DFT code (8 atoms): 9 s on 8 vCPUs (AMD EPYC).", "DD-RSH-CAM single point, with a search for lower states, in our DFT code (48 atoms): 128 s on 8 vCPUs (AMD EPYC).", "DD-RSH-CAM relaxation, with a search for lower states, in our DFT code, 5 runs (48 to 49 atoms): 63 to 449 s each on 8 vCPUs (AMD EPYC, Intel Xeon).", "DD-RSH-CAM band edges of the host in our DFT code (8 atoms): 8 s on 16 vCPUs (AMD EPYC).", "DD-RSH-CAM relaxation of the host's own cell in our DFT code (8 atoms): 11 s on 8 vCPUs (AMD EPYC).", "DD-RSH-CAM band edges of the host in our DFT code (8 atoms): 12 s on 8 vCPUs (AMD EPYC).", "HSE06 single point of a reference in our DFT code (1 atoms): 7 s on 8 vCPUs (AMD EPYC).", "r²SCAN single point, with a search for lower states, in our DFT code, 2 runs (48 to 49 atoms): 29 to 31 s each on 8 vCPUs (AMD EPYC).", "r²SCAN single point of a reference in our DFT code (1 atoms): 2 s on 8 vCPUs (AMD EPYC)."]}